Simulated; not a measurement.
{"formula": "Cu3Al", "space_group": "Pnma", "property": "plasma frequency and Fermi velocity", "method": {"name": "r²SCAN", "program": "The DFT code and BoltzTraP2 26.3.1", "known_error": "In our tests on 28 metals, its plasma frequencies missed the measured ones by 13% in the median and were mostly too high, most of all in the magnets Fe and FeSn, at 1.7 and 2.6 times the measured."}, "notes": ["The sums over the Fermi surface are at 300 K, without spin–orbit coupling. The plasma frequency is Drude's, unscreened. All electrons are taken to have one mean free path λ, which isn't calculated. Correlations that make electrons heavier are left out."], "caution": "Some of these results are doubtful; see the notes after them.", "values": {"plasma_frequency_eV": 6.77, "rms_fermi_velocity_1e5_m_per_s": 8.47, "resistivity_times_mean_free_path_1e-16_ohm_m2": 9.54, "lowest_plasma_frequency_eV": 6.59, "highest_plasma_frequency_eV": 7.01, "resistivity_times_mean_free_path_along_best_axis_1e-16_ohm_m2": 8.52, "resistivity_times_mean_free_path_along_worst_axis_1e-16_ohm_m2": 10.4}, "structure": {"cell": {"a": 4.583, "b": 8.305, "c": 5.108}, "sites": [["Cu", "4c", 0.0727, 0.25, 0.1131], ["Cu", "8d", 0.2488, 0.0001, 0.8648], ["Al", "4c", 0.0674, 0.25, 0.604]], "relaxed_in": "r²SCAN", "starting_structure": "a calculated one from the Alexandria database"}, "ground_state": {"method": "r²SCAN", "program": "dft", "energy_above_hull_meV_per_atom": 43, "magnetic_order": "none"}, "notes_on_the_results": {"notes": ["The plasma frequency is 7.01 eV along a, 6.71 along b and 6.59 along c, with a root mean square of 6.77. On their own k-mesh, these sums have 0.30 states per eV and atom at the Fermi level.", "The resistivity times λ is 8.52 × 10⁻¹⁶ Ω m² along a, 9.88 along c and 10.4 along b, with a harmonic mean of 9.54.", "A check of the slopes at some points suggests that the interpolation makes the plasma frequency about 4% too low.", "The remaining notes are on the crystal's structure and ground state.", "The crystal lies 43 meV per atom above another structure of this formula, one from the Materials Project in space group Pmmn."]}, "run_times": {"this_property": ["r²SCAN single point with band energies, 32 runs (16 atoms, 224 k-points): from 14 s (bands at 80 k-points) to 34 s (bands at 573 k-points) on 16 vCPUs (AMD EPYC), summing to 15 min.", "BoltzTraP2, band interpolation and Boltzmann transport, 4 runs (16 atoms): from 13 s (9 bands, 80 irreducible k-points) to 24 s (10 bands, 1,200 irreducible k-points) on 4 vCPUs (AMD EPYC), summing to 69 s.", "BoltzTraP2, band interpolation and Boltzmann transport, 2 runs (16 atoms, 10 bands): 47 s (3,315 irreducible k-points) and 9.4 min (9,177 irreducible k-points) on 32 vCPUs (AMD EPYC).", "Together these used 9.6 vCPU-hours."]}}